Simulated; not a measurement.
{"formula": "KSnO(AsO4)", "space_group": "Pna2_1", "property": "Bader charges", "method": {"name": "r²SCAN, with Bader's analysis of the density", "program": "our DFT code", "known_error": "In our tests on over 100 crystals, our DFT code's and VASP's mean charges of an element differed by 0.01 e in the median, and by about 0.3 e at most, in perchlorates, where our DFT code's match a calculation with all the electrons."}, "notes": ["Sites are numbered by element in the order of the structure's list, and are given only where an element's atoms differ by 0.05 e or more.", "A Bader charge is not an oxidation state: in a salt it's usually smaller, and in an alloy it also counts how the atoms share the space.", "Our own script averages the atoms' charges, and gives any maximum of the density on a bond between two like atoms of a non-metal or metalloid to those atoms.", "The values leave out spin–orbit coupling.", "The remaining notes are on the crystal's structure and ground state.", "The gap in r²SCAN is typically 20 to 30% too narrow, by our tests."], "structure": {"cell": {"a": 13.475, "b": 6.71, "c": 11.004}, "sites": [["K", "4a", 0.1125, 0.1908, 0], ["K", "4a", 0.1306, 0.7749, 0.2615], ["Sn", "4a", 0.125, 0.5003, 0.5576], ["Sn", "4a", 0.2504, 0.2544, 0.3067], ["As", "4a", 0.0018, 0.6663, 0.8085], ["As", "4a", 0.1777, 0.0028, 0.5552], ["O", "4a", 0.0099, 0.4934, 0.4266], ["O", "4a", 0.0096, 0.5207, 0.683], ["O", "4a", 0.0974, 0.1837, 0.2874], ["O", "4a", 0.101, 0.8087, 0.5283], ["O", "4a", 0.099, 0.8203, 0.8295], ["O", "4a", 0.1023, 0.1969, 0.5824], ["O", "4a", 0.2227, 0.4748, 0.4223], ["O", "4a", 0.2309, 0.5446, 0.6803], ["O", "4a", 0.2413, 0.4691, 0.1702], ["O", "4a", 0.2466, 0.5253, 0.9333]], "relaxed_in": "r²SCAN", "starting_structure": "a calculated one from the Materials Project"}, "values": {"mean_charges_e": {"K": 0.89, "Sn": 2.63, "As": 2.85, "O": -1.27}, "charges_of_unlike_sites_e": {"O1": -1.26, "O2": -1.26, "O3": -1.28, "O4": -1.27, "O5": -1.26, "O6": -1.25, "O7": -1.32, "O8": -1.32, "O9": -1.27, "O10": -1.27}, "mean_basin_volumes_Å3": {"K": 20.6, "Sn": 9.9, "As": 7.7, "O": 16.4}}, "ground_state": {"method": "r²SCAN", "program": "our DFT code", "energy_above_hull_meV_per_atom": 0, "magnetic_order": "none"}, "notes_on_the_results": {"notes": ["The basins leave out 4% of the cell, where the density is under 0.001 electrons per bohr³."]}, "run_times": {"this_property": ["Our DFT code, r²SCAN single point with Bader charges (64 atoms, 54 k-points): 2.6 min on 16 vCPUs (Intel Xeon)."]}}